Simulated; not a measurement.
{"step": "SiH3OC(CH3)(CHC(CH3)(O))* → acac* + SiH3*", "abbreviations": {"acac": "acetylacetonate, C5H7O2"}, "face": "Mo(110)", "about": "Part of a network of reactions for the thermal atomic layer deposition of Mo on itself. The slab was cut from the crystal at rev-vdW-DF2's lattice (a = 3.149 Å), and is 6.7 Å thick, with its lowest 50% of atoms held. In rev-vdW-DF2's tests of this slab with Cl, CO and an adatom, a finer k-mesh than the energies' moved an energy of adsorption by up to 0.03 eV (1.5%), a wider cell (where the site was the same) by 0.02 eV (0.8%), and more held layers by 0.02 eV (0.9%), where the percentages are of those energies' mean size. ", "method": "Plane-wave PAW DFT in our DFT code. rev-vdW-DF2 made the structures and vibrations, from starts that learned potentials proposed, and r²SCAN+rVV10, optB88-vdW and RPBE are single points on those structures. optB88-vdW is close kin to rev-vdW-DF2, so their agreement shows little, and RPBE has no dispersion, so it binds large fragments too weakly. A star marks what is adsorbed. Each fragment is alone in its cell on a clean face, where a film that grows is crowded and rough. Energies are electronic, with no zero-point energy unless they say so. The slab is Mo64, with its lowest 32 atoms held, in a cell of 1.12 nm² by 25 Å, with a dipole correction. Its k-mesh is 2×2 shifted for structures and 3×3 for energies, which are extrapolated from a Gaussian smearing of 0.2 eV. Each energy had a search for lower electronic states. rev-vdW-DF2's also tested for a magnet, and the other methods have spin only where it found one. Wavenumbers are with the slab held still, so by the reduced mass the stretch of a bond to one of its atoms is too low, by up to about half where that atom is much the lighter. Reactants and products are each at their lowest found, and apart, from runs that aren't among those timed here. For a metal complex that any cycle doses, a whole silane, H2, O2, O3 and N2O, that is only among the forms in which it lands from the gas. Free molecules and solids were relaxed in rev-vdW-DF2 too, in cells and meshes of their own, and each method has one cutoff for them and the slab. Atoms count as bonded within 1.22 times the sum of their covalent radii plus 0.1 Å, and hollows of different stacking aren't told apart.", "search": "The learned potential PET-MAD began 18 scans and 40 guesses with the bonds half made, and refined the lowest, which it also tried at 24 other places. Another learned potential climbed from 32 copies of the lowest tops. DFT tried 1 of the lowest paths, and a lower one may exist. Moves between sites and conformers are taken to be faster than the step. One calculator jumped between all these structures, which is the likely cause of any warning on its trajectory's energy.", "known_errors": ["Against 15 barriers of small molecules on Ru, Rh, Ir and NiAl, derived from measurements (three are those of functionals that match molecular beams, one of them RPBE), the mean absolute error was 0.41 eV (46% of the mean size) in rev-vdW-DF2, 0.50 (55%) in r²SCAN+rVV10, 0.35 (39%) in optB88-vdW and 0.16 (18%) in RPBE. On average rev-vdW-DF2 put the 7 from the gas 0.56 eV (77%) too low, the 5 splittings on the surface 0.29 eV (31%) too low and the 3 recombinations 0.28 eV (22%) too high. In rev-vdW-DF2, 29 differences between them of over 0.2 eV (0.87 on average) were 58% off, and 86% had the right sign. So rev-vdW-DF2 missed our pass mark (0.2 eV and 25%, with differences under 50% off and 85% right in sign). RPBE met it. Trends between faces are barely tested. No measured case had a halogen, a precursor or a large ligand, or was on Mo or a silicide.", "A random 162 steps were searched again on PET-MAD alone, about three times as hard and from another seed. In rev-vdW-DF2 its top was over 0.1 eV lower (about 14% of a typical barrier) in 24, and that much higher in 11. Only 10 of the lower ones were converged saddles that lead to the products, and those were at most 0.5 eV lower.", "As a test of the program alone, VASP made r²SCAN+rVV10 single points on the same structures for 1099 steps of smaller fragments without spin. Its barriers differed from our DFT code's by a mean 0.004 eV (0.6% of their mean size), and by at most 0.03."], "outcome": "The top is a saddle that was converged on DFT's forces, with a negative curvature along its mode. DFT relaxations from its two sides gave the structures before and after it. Those could stop at 0.05 eV/Å, so either may be a shelf and no true minimum.", "top_above_the_reactants_eV": {"rev-vdW-DF2": 0.2, "r²SCAN+rVV10": 0.22, "optB88-vdW": 0.26, "RPBE": 0.3, "range": "0.10 eV, 41% of their mean size (0.06 eV without RPBE)"}, "top_above_the_free_molecule_eV": {"rev-vdW-DF2": -4.18, "r²SCAN+rVV10": -4.65, "optB88-vdW": -3.96, "RPBE": -2.04, "range": "2.61 eV, 70% of their mean size (0.69 eV without RPBE)", "signs": "agree"}, "reaction_energy_eV": {"rev-vdW-DF2": -0.66, "r²SCAN+rVV10": -0.71, "optB88-vdW": -0.65, "RPBE": -0.66, "range": "0.06 eV, 9% of their mean size (0.06 eV without RPBE)", "signs": "agree"}, "rates": {"about": "By transition-state theory, at kT/h over the highest in free energy of the top and the two sides, with no tunnelling, diffusion or count of equivalent paths. Where two fragments meet, a constant is per site, and is to be multiplied by both coverages. The adsorbate's atoms vibrate harmonically on a rigid slab, with imaginary modes and those under 50 cm⁻¹ raised to that, which understates the entropy of what is loosely bound.", "°C": [200, 300, 400], "forward": {"rev-vdW-DF2_zero_point_change_to_the_top_eV": -0.05, "rev-vdW-DF2_prefactor_over_the_top_at_300_°C_per_s": "3.7e+12", "log10_rate_constant_per_s": {"rev-vdW-DF2": [10.9, 11.2, 11.5], "r²SCAN+rVV10": [10.7, 11.1, 11.4], "optB88-vdW": [10.4, 10.8, 11.1], "RPBE": [9.9, 10.4, 10.8], "range": [1.0, 0.8, 0.7], "range_without_RPBE": [0.5, 0.4, 0.4]}}, "backward": {"rev-vdW-DF2_zero_point_change_to_the_top_eV": -0.01, "rev-vdW-DF2_prefactor_over_the_top_at_300_°C_per_s": "1.6e+12", "log10_rate_constant_per_s": {"rev-vdW-DF2": [3.1, 4.6, 5.8], "r²SCAN+rVV10": [2.4, 4.1, 5.3], "optB88-vdW": [2.6, 4.3, 5.5], "RPBE": [2.0, 3.8, 5.0], "range": [1.1, 0.8, 0.8], "range_without_RPBE": [0.7, 0.5, 0.5]}}, "from_the_gas": {"about": "Of an ideal gas that is trapped at every collision, and then either leaves or takes this step, on 15 sites a nm².", "collisions_per_site_and_s_at_10_Pa": [7100.0, 6400.0, 5900.0], "log10_chance_per_collision": {"rev-vdW-DF2": [0.0, 0.0, 0.0], "r²SCAN+rVV10": [0.0, 0.0, 0.0], "optB88-vdW": [0.0, 0.0, 0.0], "RPBE": [0.0, 0.0, 0.0], "range": [0.0, 0.0, 0.0], "range_without_RPBE": [0.0, 0.0, 0.0]}}}, "in_rev-vdW-DF2": {"apart": {"SiH3OC(CH3)(CHC(CH3)(O))*": "C to 1 Mo (×2); O to 2 Mo; C to 2 Mo; Si to 4 Mo; H to 1 Mo (×2)", "acac*": "C to 1 Mo (×2); O to 2 Mo (×2); C to 2 Mo", "SiH3*": "Si to 3 Mo; H to 1 Mo (×2)"}, "along_the_path": {"before": {"eV_against_the_top_on_the_structures_mesh": -0.12, "parting_O14–Si15_Å": 1.82, "bonded": "C to 1 Mo (×2); O to 3 Mo; C to 2 Mo; O to 1 Mo; Si to 3 Mo; H to 1 Mo (×2)"}, "top": {"eV_against_the_top_on_the_structures_mesh": 0.0, "parting_O14–Si15_Å": 2.23, "bonded": "C to 1 Mo (×2); O to 3 Mo; C to 2 Mo; O to 1 Mo; Si to 4 Mo; H to 1 Mo (×2)"}, "after": {"eV_against_the_top_on_the_structures_mesh": -0.25, "parting_O14–Si15_Å": 3.18, "bonded": "C to 1 Mo (×2); O to 3 Mo; C to 2 Mo; O to 1 Mo; Si to 3 Mo; H to 1 Mo (×2)"}}, "at_the_top": {"bonds_to_the_slab_Å": {"C5–Mo(s)": [2.19], "O6–Mo(s)": [2.16, 2.17, 2.32], "C7–Mo(s)": [2.34], "C9–Mo(s)": [2.49, 2.59], "O14–Mo(s)": [2.08], "Si15–Mo(s)": [2.48, 2.48, 2.85, 2.97], "H16–Mo(s)": [1.82], "H18–Mo(s)": [1.82]}, "own_bonds_Å": {"C1–C5": 1.5, "C5–O6": 1.44, "C5–C7": 1.49, "C7–C9": 1.45, "C9–C10": 1.51, "C9–O14": 1.38, "O14–Si15": 2.23, "Si15–H16": 1.77, "Si15–H17": 1.49, "Si15–H18": 1.74}, "bader_charge_e": -1.95, "bader_charges_e": {"C1": 0.03, "C5": 0.24, "O6": -1.09, "C7": -0.21, "C9": 0.36, "C10": 0.02, "O14": -1.13, "Si15": 1.32}, "work_function_eV": {"clean": 4.84, "with_it": 4.19}, "d_band_centre_of_the_bonded_atoms_when_clean_eV": -0.21, "largest_move_of_a_slab_atom_Å": 0.13, "wavenumbers_cm-1": "135i 90 117 138 144 188 207 220 224 247 270 310 340 344 379 402 428 440 452 508 523 557 610 650 704 760 817 873 911 963 990 1000 1004 1090 1102 1167 1202 1329 1339 1352 1396 1413 1424 1431 1549 1574 2147 2882 2892 2925 2953 2978 3022 3025", "structure_Å": "C1 0.00 0.00 3.29; H2 -0.33 0.59 4.16; H3 0.95 -0.50 3.54; H4 -0.76 -0.77 3.07; C5 0.20 0.90 2.10; O6 -1.02 1.29 1.47; C7 1.17 2.03 2.18; H8 0.86 2.91 2.78; C9 2.57 1.69 2.24; C10 3.53 2.51 3.07; H11 3.56 2.09 4.10; H12 3.21 3.56 3.13; H13 4.56 2.48 2.69; O14 2.86 0.34 2.17; Si15 4.67 -0.94 1.93; H16 3.36 -2.12 1.83; H17 4.81 -1.03 3.41; H18 5.51 0.57 1.82; Mo(s) 0.18 0.22 0.02; Mo(s) -2.57 0.29 0.05; Mo(s) -0.83 2.92 0.06; Mo(s) 1.93 2.80 0.11; Mo(s) 2.87 0.29 0.09; Mo(s) 5.67 0.30 0.03; Mo(s) 6.53 -2.31 0.06; Mo(s) 3.78 -2.30 0.06"}}, "doubts": ["Some of these results are doubtful; see the notes after them."], "notes_on_the_results": {"doubts": ["On PET-MAD the molecule broke as it landed in 86 of 112 tries, so it probably also has a faster way to split than this one."]}, "run_times": ["a search for a fragment's poses with the learned potential PET-MAD (82 atoms): 867 s on 16 vCPUs (AMD EPYC).", "a search for a step's saddles with the learned potential PET-MAD (82 atoms): 637 s on 16 vCPUs (AMD EPYC).", "rev-vdW-DF2 search for a saddle and its ends in our DFT code, with the learned potential PET-MAD choosing the steps, 2 runs (82 atoms): 352 to 653 s each on 16 vCPUs (AMD EPYC, Intel Xeon).", "rev-vdW-DF2 relaxation of a slab in our DFT code (64 atoms): 29 s on 16 vCPUs (AMD EPYC).", "rev-vdW-DF2 single point on a slab in our DFT code, with a search for lower electronic states, 3 runs (64 to 82 atoms): 20 to 514 s each on 16 vCPUs (AMD EPYC, Intel Xeon).", "r²SCAN+rVV10 single point on a slab in our DFT code, with a search for lower electronic states, 2 runs (64 to 82 atoms): 166 to 212 s each on 16 vCPUs (AMD EPYC).", "optB88-vdW single point on a slab in our DFT code, with a search for lower electronic states, 2 runs (64 to 82 atoms): 41 to 163 s each on 16 vCPUs (AMD EPYC, Intel Xeon).", "RPBE single point on a slab in our DFT code, with a search for lower electronic states, 2 runs (64 to 82 atoms): 45 to 60 s each on 16 vCPUs (AMD EPYC).", "searches for saddles and their ends with a learned potential, and not DFT (82 atoms): 29 s on one shared H100.", "rev-vdW-DF2 force constants of an adsorbate by finite differences in our DFT code, 3 runs (82 atoms): 536 to 886 s each on 16 vCPUs (AMD EPYC, Intel Xeon)."]}